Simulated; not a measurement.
{"step": "Ni(CH2CHCH)(Cp)* → Ni(Cp)* + CH2CHCH*", "abbreviations": {"Cp": "cyclopentadienyl, C5H5"}, "face": "Ni(111)", "about": "Part of a network of reactions for the thermal atomic layer deposition of Ni on itself. The slab was cut from the crystal at rev-vdW-DF2's lattice (a = 3.497 Å), and is 6.1 Å thick, with its lowest 50% of atoms held. It's a magnet in rev-vdW-DF2, with up to 0.7 μB on an atom, and the learned potentials that proposed its structures take no spin. In rev-vdW-DF2's tests of this slab with Cl, CO and an adatom, a finer k-mesh than the energies' moved an energy of adsorption by up to 0.01 eV (0.8%), a wider cell (where the site was the same) by 0.007 eV (0.4%), and more held layers by 0.01 eV (0.6%), where the percentages are of those energies' mean size. r²SCAN+rVV10 makes the clean slab a stronger magnet than rev-vdW-DF2 does (0.81 μB an atom against 0.65), and can stand apart on it: counted from CH₄ and H₂, it puts a C atom 0.48 eV higher, against at most 0.13 on the pure metals without spin.", "method": "Plane-wave PAW DFT in our DFT code. rev-vdW-DF2 made the structures and vibrations, from starts that learned potentials proposed, and r²SCAN+rVV10, optB88-vdW and RPBE are single points on those structures. optB88-vdW is close kin to rev-vdW-DF2, so their agreement shows little, and RPBE has no dispersion, so it binds large fragments too weakly. A star marks what is adsorbed. Each fragment is alone in its cell on a clean face, where a film that grows is crowded and rough. Energies are electronic, with no zero-point energy unless they say so. The slab is Ni64, with its lowest 32 atoms held, in a cell of 0.85 nm² by 22.5 Å, with a dipole correction. Its k-mesh is 2×2 shifted for structures and 3×3 shifted for energies, which are extrapolated from a Gaussian smearing of 0.2 eV. Each energy had a search for lower electronic states. rev-vdW-DF2's also tested for a magnet, and the other methods have spin only where it found one. Wavenumbers are with the slab held still, so by the reduced mass the stretch of a bond to one of its atoms is too low, by up to about half where that atom is much the lighter. Reactants and products are each at their lowest found, and apart, from runs that aren't among those timed here. Atoms count as bonded within 1.22 times the sum of their covalent radii plus 0.1 Å, and hollows of different stacking aren't told apart.", "search": "The learned potential PET-MAD began 32 scans, and refined the lowest, which it also tried at 24 other places. Another learned potential climbed from 32 copies of the lowest tops. DFT tried 4 of the lowest paths, and a lower one may exist. Moves between sites and conformers are taken to be faster than the step. One calculator jumped between all these structures, which is the likely cause of any warning on its trajectory's energy.", "known_errors": ["Against 15 barriers of small molecules on Ru, Rh, Ir and NiAl, derived from measurements (three are those of functionals that match molecular beams, one of them RPBE), the mean absolute error was 0.41 eV (46% of the mean size) in rev-vdW-DF2, 0.50 (55%) in r²SCAN+rVV10, 0.35 (39%) in optB88-vdW and 0.16 (18%) in RPBE. On average rev-vdW-DF2 put the 7 from the gas 0.56 eV (77%) too low, the 5 splittings on the surface 0.29 eV (31%) too low and the 3 recombinations 0.28 eV (22%) too high. In rev-vdW-DF2, 29 differences between them of over 0.2 eV (0.87 on average) were 58% off, and 86% had the right sign. So rev-vdW-DF2 missed our pass mark (0.2 eV and 25%, with differences under 50% off and 85% right in sign). RPBE met it. Trends between faces are barely tested. No measured case had a halogen, a precursor or a large ligand, or was on Mo or a silicide.", "In all 26 whole reactions that were checked against tabulated enthalpies (of metal halides, carbonyls and RuO₄), all four methods put the way from the gaseous precursor to the film too far uphill, by a mean 1.6 to 1.9 eV a molecule (47% to 57% of the mean size). Their spread doesn't show this error, and how it's shared among the steps is unknown.", "A random 162 steps were searched again on PET-MAD alone, about three times as hard and from another seed. In rev-vdW-DF2 its top was over 0.1 eV lower (about 14% of a typical barrier) in 24, and that much higher in 11. Only 10 of the lower ones were converged saddles that lead to the products, and those were at most 0.5 eV lower.", "As a test of the program alone, VASP made r²SCAN+rVV10 single points on the same structures for 1099 steps of smaller fragments without spin. Its barriers differed from our DFT code's by a mean 0.004 eV (0.6% of their mean size), and by at most 0.03."], "outcome": "The top is a saddle that was converged on DFT's forces, with a negative curvature along its mode. DFT relaxations from its two sides gave the structures before and after it. Those could stop at 0.05 eV/Å, so either may be a shelf and no true minimum.", "top_above_the_reactants_eV": {"rev-vdW-DF2": 0.21, "r²SCAN+rVV10": 0.18, "optB88-vdW": 0.19, "RPBE": 0.19, "range": "0.03 eV, 16% of their mean size (0.03 eV without RPBE)"}, "reaction_energy_eV": {"rev-vdW-DF2": 0.08, "r²SCAN+rVV10": 0.16, "optB88-vdW": 0.08, "RPBE": -0.09, "range": "0.25 eV, 244% of their mean size (0.08 eV without RPBE)", "signs": "differ, but only by RPBE's"}, "rates": {"about": "By transition-state theory, at kT/h over the highest in free energy of the top and the two sides, with no tunnelling, diffusion or count of equivalent paths. Where two fragments meet, a constant is per site, and is to be multiplied by both coverages. The adsorbate's atoms vibrate harmonically on a rigid slab, with imaginary modes and those under 50 cm⁻¹ raised to that, which understates the entropy of what is loosely bound.", "°C": [200, 300, 400], "forward": {"rev-vdW-DF2_zero_point_change_to_the_top_eV": -0.02, "rev-vdW-DF2_prefactor_over_the_top_at_300_°C_per_s": "5.7e+12", "log10_rate_constant_per_s": {"rev-vdW-DF2": [10.6, 11.0, 11.3], "r²SCAN+rVV10": [11.0, 11.3, 11.6], "optB88-vdW": [10.8, 11.2, 11.4], "RPBE": [10.9, 11.2, 11.5], "range": [0.4, 0.3, 0.3], "range_without_RPBE": [0.4, 0.3, 0.3]}}, "backward": {"rev-vdW-DF2_zero_point_change_to_the_top_eV": -0.01, "rev-vdW-DF2_prefactor_over_the_top_at_300_°C_per_s": "2.9e+12", "log10_rate_constant_per_s": {"rev-vdW-DF2": [11.1, 11.4, 11.5], "r²SCAN+rVV10": [12.3, 12.3, 12.4], "optB88-vdW": [11.3, 11.5, 11.7], "RPBE": [9.5, 10.1, 10.4], "range": [2.8, 2.2, 2.0], "range_without_RPBE": [1.2, 0.9, 0.9]}}}, "in_rev-vdW-DF2": {"apart": {"Ni(CH2CHCH)(Cp)*": "Ni to 3 Ni; C to 2 Ni (×2); C to 1 Ni", "Ni(Cp)*": "Ni to 3 Ni", "CH2CHCH*": "C to 3 Ni (×2); C to 1 Ni; H to 1 Ni"}, "along_the_path": {"before": {"eV_against_the_top_on_the_structures_mesh": -0.1, "parting_Ni1–C12_Å": 2.02, "bonded": "Ni to 3 Ni; C to 1 Ni (×2); C to 3 Ni; H to 1 Ni"}, "top": {"eV_against_the_top_on_the_structures_mesh": 0.0, "parting_Ni1–C12_Å": 2.56, "bonded": "Ni to 3 Ni; C to 3 Ni (×2); C to 1 Ni; H to 1 Ni"}, "after": {"eV_against_the_top_on_the_structures_mesh": -0.05, "parting_Ni1–C12_Å": 3.33, "bonded": "Ni to 3 Ni; C to 3 Ni (×2); C to 1 Ni"}}, "at_the_top": {"bonds_to_the_slab_Å": {"Ni1–Ni(s)": [2.35, 2.37, 2.42], "C12–Ni(s)": [1.89, 2.18, 2.18], "C14–Ni(s)": [1.99], "C16–Ni(s)": [2.11, 2.19, 2.28], "H18–Ni(s)": [1.83]}, "own_bonds_Å": {"Ni1–C2": 2.12, "Ni1–C4": 2.09, "C2–C4": 1.43, "Ni1–C6": 2.11, "C4–C6": 1.44, "Ni1–C8": 2.14, "C6–C8": 1.42, "Ni1–C10": 2.15, "C2–C10": 1.42, "C8–C10": 1.43, "C12–C14": 1.43, "C14–C16": 1.45}, "bader_charge_e": -0.42, "bader_charges_e": {"Ni1": 0.36, "C2": -0.1, "C4": -0.11, "C6": -0.1, "C8": -0.1, "C10": -0.1, "C12": -0.35, "C14": -0.1, "C16": -0.26}, "work_function_eV": {"clean": 5.33, "with_it": 4.18}, "d_band_centre_of_the_bonded_atoms_when_clean_eV": -1.46, "moment_of_the_cell_μB": {"clean": 41.45, "with_it": 40.77}, "largest_move_of_a_slab_atom_Å": 0.09, "wavenumbers_cm-1": "35i 42 48 74 94 118 142 190 217 273 280 303 356 424 452 541 554 563 629 717 771 778 797 805 807 836 865 869 942 985 986 996 1017 1035 1036 1106 1121 1180 1243 1315 1317 1319 1349 1398 1410 2545 2832 2927 3006 3116 3129 3138 3143 3151", "structure_Å": "Ni1 0.00 0.00 1.92; C2 1.19 -0.61 3.57; H3 1.86 -1.46 3.56; C4 1.52 0.72 3.16; H5 2.49 1.06 2.80; C6 0.35 1.54 3.32; H7 0.27 2.60 3.07; C8 -0.70 0.71 3.81; H9 -1.72 1.03 4.02; C10 -0.18 -0.61 3.97; H11 -0.74 -1.48 4.32; C12 -2.15 -1.34 1.52; H13 -2.89 -0.69 2.06; C14 -2.10 -2.68 2.01; H15 -2.87 -3.02 2.72; C16 -0.99 -3.57 1.70; H17 -0.99 -4.53 2.24; H18 0.02 -3.07 1.85; Ni(s) 1.31 -0.76 0.03; Ni(s) 0.07 1.40 0.01; Ni(s) -1.18 -0.74 0.02; Ni(s) -2.46 -2.93 0.07; Ni(s) -3.65 -0.75 0.05; Ni(s) -1.16 -5.04 0.08; Ni(s) 0.13 -2.94 0.03"}}, "run_times": ["a search for a fragment's poses with the learned potential PET-MAD (82 atoms): 1,042 s on 16 vCPUs (AMD EPYC).", "a search for a step's saddles with the learned potential PET-MAD (82 atoms): 951 s on 16 vCPUs (AMD EPYC).", "rev-vdW-DF2 search for a saddle and its ends in our DFT code, with the learned potential PET-MAD choosing the steps, 2 runs (82 atoms): 715 to 1,365 s each on 16 vCPUs (AMD EPYC).", "rev-vdW-DF2 relaxation of a slab in our DFT code (64 atoms): 78 s on 16 vCPUs (AMD EPYC).", "rev-vdW-DF2 single point on a slab in our DFT code, with a search for lower electronic states, 3 runs (64 to 82 atoms): 145 to 320 s each on 16 vCPUs (AMD EPYC, Intel Xeon).", "r²SCAN+rVV10 single point on a slab in our DFT code, with a search for lower electronic states, 2 runs (64 to 82 atoms): 550 to 674 s each on 16 vCPUs (Intel Xeon).", "optB88-vdW single point on a slab in our DFT code, with a search for lower electronic states, 2 runs (64 to 82 atoms): 158 to 737 s each on 16 vCPUs (AMD EPYC, Intel Xeon).", "RPBE single point on a slab in our DFT code, with a search for lower electronic states, 2 runs (64 to 82 atoms): 316 to 491 s each on 16 vCPUs (Intel Xeon).", "searches for saddles and their ends with a learned potential, and not DFT (82 atoms): 20 s on one shared H100.", "rev-vdW-DF2 force constants of an adsorbate by finite differences in our DFT code, 3 runs (82 atoms): 825 to 2,554 s each on 16 vCPUs (AMD EPYC, Intel Xeon)."]}